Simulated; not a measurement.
{"formula": "InGaO2", "space_group": "R-3m", "property": "Seebeck coefficient against doping and temperature", "of": {"carriers": "holes"}, "method": {"name": "Boltzmann equation at a constant relaxation time, on r²SCAN's bands with spin–orbit coupling", "program": "The DFT code and BoltzTraP2 26.3.1", "known_error": "In our tests on six undoped semimetals at 300 K, it had the wrong sign in four, and missed the measured coefficients by 9 to 177 μV/K. In later tests with the DFT code on ScAs and WSi₂, whose bands overlap by over 1 eV, it had the right signs, and missed their small coefficients by up to 7 μV/K. In our tests on 18 doped crystals with gaps under 1 eV in r²SCAN, it missed 76 measured coefficients by 24 μV/K in the median, and nine in ten by under 100."}, "notes": ["BoltzTraP2 interpolated the bands from 568 k-points that symmetry leaves distinct, and misses further points near the edges by about 1 meV.", "Each mass is that of one parabolic band with as many holes and the same conductivity or Seebeck coefficient. Those are of the holes alone, and count the undoped crystal's own among them.", "While one sign of carrier conducts, the coefficient depends on how the relaxation time changes with energy, and not on its length. The second set of values has scattering in proportion to the density of states, which in doped crystals missed measurements by more, nearly always falling short, and sometimes had the wrong sign. Among undoped semimetals it had the measured sign in CoSi, NbP, NbAs, TaAs and ScAs, but on r²SCAN's bands not in Fe₂VAl.", "Doping only moves the Fermi level in the static crystal's bands, which is crude at 10²¹ per cm³. Phonon drag and polarons are left out, and whether the crystal can be so doped or so heated isn't calculated."], "caution": "Some of these results are doubtful; see the notes after them.", "structure": {"cell": {"a": 2.988, "c": 19.594}, "sites": [["In", "3a", 0, 0, 0], ["Ga", "3b", 0, 0, 0.5], ["O", "6c", 0, 0, 0.1151]], "relaxed_in": "r²SCAN", "starting_structure": "a calculated one from the Alexandria database"}, "values": {"net_doping_per_cm3": [1e+18, 1e+19, 1e+20, 1e+21], "seebeck_coefficient_microvolt_per_K": {"300 K": [43, 46, 33, null], "600 K": [45, 49, 54, null], "900 K": [35, 39, 59, null]}, "seebeck_coefficient_with_scattering_by_density_of_states_microvolt_per_K": {"300 K": [99, 92, 13, null], "600 K": [87, 82, 35, null], "900 K": [77, 75, 47, null]}, "seebeck_coefficient_by_axis_microvolt_per_K": {"a": {"300 K": [50, 52, 33, null], "600 K": [54, 57, 55, null], "900 K": [44, 48, 62, null]}, "c": {"300 K": [-185, -199, -15, null], "600 K": [-224, -232, -240, null], "900 K": [-234, -239, -266, null]}}, "conductivity_over_relaxation_time_1e18_per_ohm_m_s": {"300 K": [16, 17, 35, null], "600 K": [22, 23, 35, null], "900 K": [29, 29, 37, null]}, "conductivity_over_relaxation_time_by_axis_1e18_per_ohm_m_s": {"a": {"300 K": [23, 25, 53, null], "600 K": [32, 33, 52, null], "900 K": [42, 43, 56, null]}, "c": {"300 K": [1.4, 1.1, 0.15, null], "600 K": [2.1, 1.9, 0.46, null], "900 K": [2.9, 2.7, 1.2, null]}}, "undoped_seebeck_coefficient_microvolt_per_K": {"300 K": 43, "600 K": 45, "900 K": 34}, "undoped_seebeck_coefficient_with_scattering_by_density_of_states_microvolt_per_K": {"300 K": 99, "600 K": 87, "900 K": 77}, "undoped_seebeck_coefficient_by_axis_microvolt_per_K": {"a": {"300 K": 50, "600 K": 54, "900 K": 44}, "c": {"300 K": -184, "600 K": -223, "900 K": -233}}, "undoped_conductivity_over_relaxation_time_1e18_per_ohm_m_s": {"300 K": 16, "600 K": 22, "900 K": 29}, "undoped_conductivity_over_relaxation_time_by_axis_1e18_per_ohm_m_s": {"a": {"300 K": 23, "600 K": 32, "900 K": 42}, "c": {"300 K": 1.4, "600 K": 2.1, "900 K": 2.9}}, "undoped_carriers_of_each_sign_per_cm3": {"300 K": 2.6e+19, "600 K": 4.3e+19, "900 K": 6.7e+19}, "fermi_level_below_the_valence_band_top_eV": {"300 K": [0.06, 0.07, 0.19, null], "600 K": [0.08, 0.09, 0.19, null], "900 K": [0.1, 0.11, 0.19, null]}, "conductivity_mass_in_electron_masses": {"300 K": [0.055, 0.056, 0.08, null], "600 K": [0.069, 0.07, 0.087, null], "900 K": [0.084, 0.085, 0.098, null]}, "seebeck_mass_in_electron_masses": {"300 K": [0.28, 0.28, 0.24, null], "600 K": [0.26, 0.26, 0.24, null], "900 K": [0.25, 0.25, 0.25, null]}, "highest_power_factor_over_relaxation_time_1e10_W_per_m_K2_s": {"300 K": 5.2, "600 K": 10, "900 K": 15}, "doping_at_that_power_factor_per_cm3": {"300 K": 4e+19, "600 K": 9e+19, "900 K": 2e+20}, "seebeck_coefficient_at_that_power_factor_microvolt_per_K": {"300 K": 50, "600 K": 55, "900 K": 56}, "overlap_of_these_bands_eV": 0.08}, "ground_state": {"method": "r²SCAN", "program": "dft", "energy_above_hull_meV_per_atom": 49, "magnetic_order": "none"}, "notes_on_the_results": {"notes": ["The undoped crystal's own electrons and holes change the coefficient by 10 μV/K or more up to 10¹⁹ per cm³ at 300 K, up to 10²⁰ at 600 K and up to 10²⁰ at 900 K, and the second set's often at heavier doping and lower temperature too. Those values hang on the overlap, and on giving electrons and holes the same relaxation time. r²SCAN can close a real gap. HSE06 gives these bands a gap of 0.05 eV.", "The bands have an overlap of 0.08 eV, against an overlap of 0.21 eV without spin–orbit coupling. A narrow gap or an overlap can change much with the method, and these results with it.", "Within 0.3 eV of their top, the valence bands have maxima at a point near k = (0.33, 0.33, 0.5) (2 valleys). Here k is in the reciprocal axes of the conventional cell. Valleys with a barrier of under 15 meV between them count as one.", "If the real crystal has a gap, even HSE06 may leave it too narrow or closed, since the structure was relaxed without one, which can move the bonds that set it.", "The undoped values hang on the overlap, and the coefficient above all on the assumption that electrons and holes have the same relaxation time.", "A null Seebeck coefficient at one doping is where the Fermi level would lie over 0.5 eV beyond the overlap, which wasn't calculated.", "The values without an axis are for grains of all orientations side by side. It can conduct under 5% as well along c as it does at best, so the coefficient there is of little use, and a few carriers of the other sign can set it.", "The highest power factor is sought among the dopings of 10¹⁷ to 10²¹ per cm³ that give the coefficient the carriers' own sign, and leave the Fermi level within 0.5 eV of the overlap. At 300, 600 and 900 K its coefficient is under 100 μV/K in size, so the carriers' own conduction of heat would leave a poor thermoelectric.", "The remaining notes are on the crystal's structure and ground state.", "The ground state's bands, in r²SCAN, touch or overlap only slightly, and that functional can close a real gap."]}, "run_times": {"this_property": ["r²SCAN+SOC single point with band energies, 2 runs (4 atoms, 432 k-points): 10 s (bands at 99 k-points) and 20 s (bands at 88 k-points) on 4 vCPUs (Intel Xeon).", "r²SCAN+SOC single point with band energies, 2 runs (4 atoms, 432 k-points): 6 s (bands at 253 k-points) and 9 s (bands at 164 k-points) on 16 vCPUs (Intel Xeon).", "BoltzTraP2, band interpolation and Boltzmann transport (4 atoms, 2 bands, 568 irreducible k-points): 49 s on 4 vCPUs (AMD EPYC).", "BoltzTraP2, band interpolation and search for valleys (4 atoms, 2 bands, 568 irreducible k-points): 43 s on 4 vCPUs (AMD EPYC).", "Together these used 12 vCPU-minutes."]}}